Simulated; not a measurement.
{"formula": "SrAsF5", "space_group": "Pbcm", "property": "band gap", "method": {"name": "HSE06, without phonons or spin–orbit coupling, but for the values that name the coupling", "program": "dft"}, "notes": ["Coordinates of k are in the reciprocal axes of the conventional cell."], "values": {"band_gap_eV": 6.84, "gap_type": "indirect", "valence_top_at": "zone-boundary point k = (0.5, 0, 0)", "conduction_bottom_at": "Γ", "least_direct_gap_eV": 6.9, "least_direct_gap_at": "zone-boundary point k = (0.5, 0, 0)", "band_gap_with_spin_orbit_eV": 6.83}, "structure": {"cell": {"a": 4.407, "b": 8.725, "c": 10.788}, "sites": [["Sr", "4c", -0.0096, 0.25, 0], ["As", "4d", 0.3697, 0.5653, 0.25], ["F", "4d", 0.089, 0.7144, 0.25], ["F", "8e", 0.0982, 0.0108, 0.6176], ["F", "8e", 0.5257, 0.6968, 0.1153]], "relaxed_in": "r²SCAN", "starting_structure": "a guess, made by putting other elements into another crystal's structure, and relaxing or resizing it with learned potentials"}, "ground_state": {"method": "r²SCAN", "program": "dft", "energy_above_hull_meV_per_atom": 28, "band_gap_eV": 5.85, "magnetic_order": "none"}, "notes_on_the_results": {"notes": ["The gap with spin–orbit coupling is HSE06's, less the 0.01 eV that the coupling takes from the gap in r²SCAN on this structure."], "on_the_method": {"known_error": "In our tests on 19 halides to which it gave over 6 eV, HSE06 was 2 eV narrower than the measured gap on average."}}, "run_times": {"this_property": ["HSE06 single point with band energies (28 atoms, 20 k-points, bands at 6 k-points): 37 s on 16 vCPUs (AMD EPYC).", "r²SCAN+SOC single point with band energies (28 atoms, 45 k-points, with a search for the band edges over many further k-points): 40 s on 16 vCPUs (AMD EPYC).", "Together these used 21 vCPU-minutes.", "Of these, the runs added for a study of the band edges with spin–orbit coupling (methods run: r²SCAN+SOC) used 11 vCPU-minutes.", "A calculation may also rest on runs that weren't added for it."]}}